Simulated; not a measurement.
{"formula": "CaBiO3", "space_group": "R3", "property": "Seebeck coefficient against doping and temperature", "of": {"carriers": "holes"}, "method": {"name": "Boltzmann equation at a constant relaxation time, on HSE06's bands with spin–orbit coupling, as our own script fitted them to its levels and r²SCAN's", "program": "The DFT code and BoltzTraP2 26.3.1", "known_error": "In our only tests with gaps over 1 eV in r²SCAN, on three oxides and TiCoSb, whose gaps reach 2.2 eV, it fell short of all 14 measured coefficients, typically by a third."}, "notes": ["BoltzTraP2 interpolated the bands from 97 k-points that symmetry leaves distinct, and misses further points near the edges by about 1 meV.", "Each mass is that of one parabolic band with as many holes and the same conductivity or Seebeck coefficient.", "The values without an axis are for grains of all orientations side by side.", "While one sign of carrier conducts, the coefficient depends on how the relaxation time changes with energy, and not on its length. The second set of values has scattering in proportion to the density of states, which in doped crystals missed measurements by more, nearly always falling short, and sometimes had the wrong sign.", "Doping only moves the Fermi level in the static crystal's bands, which is crude at 10²¹ per cm³. Phonon drag and polarons are left out, and whether the crystal can be so doped or so heated isn't calculated.", "The remaining notes are on the crystal's structure and ground state.", "The gap in r²SCAN is typically 20 to 30% too narrow, by our tests."], "caution": "Some of these results are doubtful; see the notes after them.", "values": {"net_doping_per_cm3": [1e+18, 1e+19, 1e+20, 1e+21], "seebeck_coefficient_microvolt_per_K": {"300 K": [783, 585, 387, 191], "600 K": [831, 633, 434, 235], "900 K": [847, 648, 450, 249]}, "seebeck_coefficient_with_scattering_by_density_of_states_microvolt_per_K": {"300 K": [770, 572, 376, 196], "600 K": [928, 729, 532, 341], "900 K": [958, 760, 562, 362]}, "seebeck_coefficient_by_axis_microvolt_per_K": {"a": {"300 K": [812, 614, 415, 216], "600 K": [850, 652, 453, 253], "900 K": [862, 664, 465, 264]}, "c": {"300 K": [764, 565, 367, 172], "600 K": [812, 614, 416, 216], "900 K": [829, 631, 432, 231]}}, "conductivity_over_relaxation_time_1e18_per_ohm_m_s": {"300 K": [0.0034, 0.034, 0.34, 3.1], "600 K": [0.0023, 0.023, 0.23, 2.2], "900 K": [0.0018, 0.018, 0.18, 1.8]}, "conductivity_over_relaxation_time_by_axis_1e18_per_ohm_m_s": {"a": {"300 K": [0.0021, 0.021, 0.21, 2.1], "600 K": [0.0017, 0.017, 0.17, 1.7], "900 K": [0.0015, 0.015, 0.15, 1.4]}, "c": {"300 K": [0.0061, 0.061, 0.6, 5.2], "600 K": [0.0035, 0.035, 0.34, 3.2], "900 K": [0.0026, 0.026, 0.25, 2.4]}}, "fermi_level_below_the_valence_band_top_eV": {"300 K": [-0.18, -0.12, -0.06, 0.0], "600 K": [-0.42, -0.3, -0.18, -0.05], "900 K": [-0.66, -0.48, -0.3, -0.11]}, "conductivity_mass_in_electron_masses": {"300 K": [8.2, 8.2, 8.3, 9.0], "600 K": [12, 12, 12, 13], "900 K": [15, 15, 15, 16]}, "seebeck_mass_in_electron_masses": {"300 K": [9.4, 9.4, 9.4, 8.9], "600 K": [6.8, 6.8, 6.8, 6.5], "900 K": [5.1, 5.1, 5.1, 4.8]}, "highest_power_factor_over_relaxation_time_1e10_W_per_m_K2_s": {"300 K": 11, "600 K": 12, "900 K": 11}, "doping_at_that_power_factor_per_cm3": {"300 K": 1e+21, "600 K": 1e+21, "900 K": 1e+21}, "seebeck_coefficient_at_that_power_factor_microvolt_per_K": {"300 K": 191, "600 K": 235, "900 K": 249}, "gap_of_these_bands_eV": 2.8}, "structure": {"cell": {"a": 5.853, "c": 15.031}, "sites": [["Ca", "3a", 0, 0, 0], ["Ca", "3a", 0, 0, 0.2766], ["Bi", "3a", 0, 0, 0.4905], ["Bi", "3a", 0, 0, 0.78], ["O", "9b", 0.0572, 0.7138, 0.5566], ["O", "9b", 0.0695, 0.3779, 0.0656]], "relaxed_in": "r²SCAN", "starting_structure": "a calculated one from the Open Quantum Materials Database"}, "ground_state": {"method": "r²SCAN", "program": "dft", "energy_above_hull_meV_per_atom": 12, "magnetic_order": "none"}, "notes_on_the_results": {"notes": ["The holes are so heavy that they may hop rather than move in bands, which the calculation assumes.", "The bands are r²SCAN's, corrected by a fit to HSE06's own levels at 51 k-points. Near the edges the fit misses a point that is left out of it by about 4 meV, on average.", "The bands have a gap of 2.80 eV, against a gap of 2.01 eV in r²SCAN with spin–orbit coupling.", "Within 0.3 eV of their top, the valence bands have maxima at the zone-boundary point k = (0, 0, 1.5) (one valley). Here k is in the reciprocal axes of the conventional cell. Valleys with a barrier of under 15 meV between them count as one.", "The highest power factor is sought among the dopings of 10¹⁷ to 10²¹ per cm³ that give the coefficient the carriers' own sign, and leave the Fermi level within 0.5 eV of the gap. At 300, 600 and 900 K it is still rising at one of those limits.", "The remaining notes are on the crystal's structure and ground state.", "Another structure of this formula, one from OQMD in space group R3 too but with its atoms arranged differently, lies 12 meV per atom below the crystal."]}, "run_times": {"this_property": ["r²SCAN+SOC single point with band energies, 3 runs (10 atoms, 4×4×4 k-mesh): from 9 s (bands at 15 k-points) to 21 s (bands at 78 k-points) on 16 vCPUs (AMD EPYC), summing to 45 s.", "r²SCAN+SOC single point with band energies (10 atoms, 4×4×4 k-mesh, bands at 6 k-points): 16 s on 4 vCPUs (AMD EPYC).", "Gaussian-process model of a hybrid's correction to the bands, 3 runs: 1 s each on 4 vCPUs (AMD EPYC), summing to 3 s.", "HSE06+SOC single point with band energies, 2 runs (10 atoms, 3×3×3 k-mesh, light settings): 1.9 min (bands at 20 k-points) and 2.8 min (bands at 25 k-points) on 16 vCPUs (AMD EPYC).", "BoltzTraP2, band interpolation and Boltzmann transport (10 atoms, 6 bands, 97 irreducible k-points): 5 s on 4 vCPUs (AMD EPYC).", "BoltzTraP2, band interpolation and search for valleys (10 atoms, 6 bands, 97 irreducible k-points): 3 s on 4 vCPUs (AMD EPYC).", "Together these used 89 vCPU-minutes."]}}